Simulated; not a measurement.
{"formula": "CH6GeI3N3", "space_group": "P2_1/c", "property": "electric field gradients and quadrupole couplings", "method": {"name": "r²SCAN+rVV10", "program": "dft", "known_error": "In our tests on 74 crystals, 83 quadrupole couplings of various elements lay typically 10% from the measured ones, and within 25% four times in five, though small ones can be far off."}, "notes": ["The gradients are for atoms at rest. Vzz is the tensor's principal value of largest size. A coupling is the size of eQVzz/h, for the isotope's tabulated quadrupole moment Q (Stone, IAEA, INDC(NDS)-0833, 2021). A site's number counts its element's sites in the structure's order.", "Spin–orbit coupling is left out, which can move the gradients at and beside I. In our tests it moved some heavy elements' by next to nothing, and Bi's in Bi₂Se₃ by over half.", "Our tests had no ²H, and no ¹⁴N in a molecule. Where water or a CH₃, NH₃ or NH₄ group turns, a measured coupling is an average, and can be far smaller.", "The remaining notes are on the crystal's structure and ground state.", "The gap in r²SCAN+rVV10 is typically 20 to 30% too narrow, by our tests."], "caution": "Some of these results are doubtful; see the notes after them.", "structure": {"cell": {"a": 9.112, "b": 7.24, "c": 17.824, "beta": 120.64}, "sites": [["Ge", "4e", 0.0302, 0.0979, 0.2605], ["C", "4e", 0.3233, 0.6911, 0.5811], ["N", "4e", 0.1692, 0.6692, 0.5707], ["N", "4e", 0.3415, 0.7169, 0.0218], ["N", "4e", 0.4586, 0.6188, 0.6503], ["H", "4e", 0.0667, 0.7298, 0.5201], ["H", "4e", 0.1564, 0.6189, 0.6199], ["H", "4e", 0.2373, 0.6801, 0.9648], ["H", "4e", 0.4483, 0.5683, 0.7002], ["H", "4e", 0.4554, 0.7171, 0.025], ["H", "4e", 0.4233, 0.1382, 0.8402], ["I", "4e", 0.1191, 0.158, 0.6549], ["I", "4e", 0.2028, 0.1785, 0.9097], ["I", "4e", 0.3115, 0.638, 0.8109]], "relaxed_in": "r²SCAN+rVV10", "starting_structure": "a measured one from the Crystallography Open Database"}, "values": {"sites": {"Ge": {"Vzz_1e21_V_per_m2": 2.54, "asymmetry": 0.28, "isotope": "73Ge", "quadrupole_coupling_size_MHz": 12.0, "highest_NQR_line_MHz": 1.99}, "C": {"Vzz_1e21_V_per_m2": 2.7, "asymmetry": 0.02}, "N1": {"Vzz_1e21_V_per_m2": -8.77, "asymmetry": 0.26, "isotope": "14N", "quadrupole_coupling_size_MHz": 4.33, "highest_NQR_line_MHz": 3.53}, "N2": {"Vzz_1e21_V_per_m2": -8.7, "asymmetry": 0.28, "isotope": "14N", "quadrupole_coupling_size_MHz": 4.3, "highest_NQR_line_MHz": 3.52}, "N3": {"Vzz_1e21_V_per_m2": -8.76, "asymmetry": 0.27, "isotope": "14N", "quadrupole_coupling_size_MHz": 4.33, "highest_NQR_line_MHz": 3.53}, "H1": {"Vzz_1e21_V_per_m2": 3.58, "asymmetry": 0.19, "isotope": "2H", "quadrupole_coupling_size_MHz": 0.247, "highest_NQR_line_MHz": 0.197}, "H2": {"Vzz_1e21_V_per_m2": 3.62, "asymmetry": 0.19, "isotope": "2H", "quadrupole_coupling_size_MHz": 0.25, "highest_NQR_line_MHz": 0.199}, "H3": {"Vzz_1e21_V_per_m2": 3.55, "asymmetry": 0.19, "isotope": "2H", "quadrupole_coupling_size_MHz": 0.246, "highest_NQR_line_MHz": 0.196}, "H4": {"Vzz_1e21_V_per_m2": 3.61, "asymmetry": 0.19, "isotope": "2H", "quadrupole_coupling_size_MHz": 0.25, "highest_NQR_line_MHz": 0.199}, "H5": {"Vzz_1e21_V_per_m2": 3.57, "asymmetry": 0.19, "isotope": "2H", "quadrupole_coupling_size_MHz": 0.247, "highest_NQR_line_MHz": 0.197}, "H6": {"Vzz_1e21_V_per_m2": 3.57, "asymmetry": 0.19, "isotope": "2H", "quadrupole_coupling_size_MHz": 0.247, "highest_NQR_line_MHz": 0.197}, "I1": {"Vzz_1e21_V_per_m2": -21.5, "asymmetry": 1.0, "isotope": "127I", "quadrupole_coupling_size_MHz": 358, "highest_NQR_line_MHz": 94.8}, "I2": {"Vzz_1e21_V_per_m2": 33.6, "asymmetry": 0.35, "Vzz_axis": "towards a neighbouring Ge", "isotope": "127I", "quadrupole_coupling_size_MHz": 559, "highest_NQR_line_MHz": 164}, "I3": {"Vzz_1e21_V_per_m2": 33.3, "asymmetry": 0.36, "Vzz_axis": "towards a neighbouring Ge", "isotope": "127I", "quadrupole_coupling_size_MHz": 554, "highest_NQR_line_MHz": 162}}}, "ground_state": {"method": "r²SCAN+rVV10", "program": "dft", "energy_above_hull_meV_per_atom": 30, "magnetic_order": "none"}, "notes_on_the_results": {"notes": ["By Löwdin's projections, I1's p orbital along the axis of Vzz holds 1.91 electrons, and the two across it 1.72 each on average; I2's p orbital along the axis of Vzz holds 1.59 electrons, and the two across it 1.87 each on average; I3's p orbital along the axis of Vzz holds 1.59 electrons, and the two across it 1.87 each on average. These counts move charge from anions to cations, so they compare only between sites with like neighbours, and to about 0.03 electron. In our tests such counts followed large changes of a gradient, but not always those of about 10%.", "Where the asymmetry is near 1, Vzz's sign and axis say little."]}, "run_times": {"this_property": ["r²SCAN+rVV10 single point with electric field gradients (56 atoms, 48 k-points): 34 s on 16 vCPUs (AMD EPYC).", "r²SCAN+rVV10 single point (56 atoms, 48 k-points): 53 s on 16 vCPUs (AMD EPYC).", "Together these used 23 vCPU-minutes."]}}